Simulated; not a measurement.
{"material": "amorphous Ga₂₃Se₇₀Te₇", "nominal_atomic_percent": {"Ga": 23.0, "Se": 70.0, "Te": 7.0}, "how_its_cells_were_made": "A learned potential (a NEP) cooled 6 melts of about 100 atoms (starting temperature 1200 K) at 0.7 K/ps, under 0.3 GPa, and another, PET-MAD, annealed them. VASP, in r²SCAN+rVV10 without spin, then relaxed each glass's atoms and volume at 0 K. The melts were cooled under a load, which was chosen to bring six trial glasses near their measured densities. So fast a quench leaves more disorder than a real glass has, and the composition may really crystallise or unmix.", "cell": "Number 4 of 6. One cell's values scatter about the glass's.", "atoms_in_the_cell": {"Ga": 24, "Se": 72, "Te": 7}, "structure": {"method": "A learned potential's quench, last relaxed in r²SCAN+rVV10 by our DFT code.", "cubic_cell_side_angstrom": 14.401, "positions_angstrom": {"Ga": [[2.47, 2.6, 14.27], [1.36, 8.0, 7.03], [3.49, 10.52, 8.14], [2.61, 0.07, 8.96], [13.61, 11.37, 1.4], [5.92, 2.72, 1.62], [0.99, 2.63, 8.58], [5.89, 13.41, 6.43], [8.23, 5.55, 3.82], [1.13, 4.79, 5.35], [11.09, 3.1, 4.55], [4.19, 5.83, 7.03], [5.88, 12.63, 10.39], [0.86, 5.65, 1.9], [3.34, 6.48, 14.23], [7.51, 0.54, 8.58], [1.58, 12.67, 4.16], [13.98, 6.71, 13.5], [4.43, 5.71, 3.87], [6.9, 6.63, 13.25], [0.89, 13.65, 0.51], [6.26, 10.14, 12.75], [1.33, 1.42, 11.75], [4.03, 0.38, 2.72]], "Se": [[3.52, 4.07, 5.45], [5.56, 9.23, 0.47], [14.27, 2.9, 10.64], [7.89, 11.54, 9.68], [12.21, 8.26, 4.31], [2.99, 0.04, 4.82], [11.85, 12.79, 7.23], [10.35, 6.87, 12.86], [8.76, 4.93, 13.16], [6.3, 5.0, 2.48], [9.54, 0.44, 12.5], [14.4, 9.37, 8.53], [11.35, 10.59, 11.11], [7.98, 12.65, 7.6], [8.92, 12.81, 3.69], [0.7, 7.1, 4.98], [11.47, 8.34, 6.51], [7.44, 10.96, 4.19], [6.48, 1.28, 6.55], [14.18, 12.07, 13.6], [0.36, 1.44, 14.12], [11.28, 2.17, 12.36], [9.77, 1.3, 9.0], [5.1, 7.37, 5.46], [1.38, 4.94, 13.99], [3.35, 2.29, 8.63], [14.32, 4.29, 7.27], [2.65, 9.9, 5.97], [0.63, 0.28, 7.53], [10.08, 10.22, 13.04], [3.45, 2.73, 2.02], [3.31, 13.18, 0.88], [13.06, 7.56, 10.12], [5.44, 12.13, 4.46], [0.25, 3.77, 3.3], [1.87, 10.11, 9.84], [7.03, 8.19, 11.38], [10.0, 1.48, 3.15], [9.32, 5.26, 7.38], [4.99, 5.26, 13.06], [5.47, 9.19, 8.42], [3.57, 2.07, 12.34], [0.88, 9.65, 1.84], [8.17, 11.59, 13.03], [1.56, 13.59, 10.92], [11.47, 6.04, 7.18], [8.33, 0.87, 14.36], [12.24, 5.75, 12.04], [8.09, 7.73, 4.76], [12.24, 2.24, 6.45], [11.05, 8.66, 9.77], [10.01, 5.87, 2.2], [11.25, 11.0, 1.57], [11.35, 3.17, 0.06], [2.99, 6.84, 2.25], [2.84, 8.57, 13.23], [7.55, 7.97, 0.7], [2.48, 6.5, 8.56], [6.8, 2.67, 13.77], [6.3, 0.53, 10.62], [0.72, 8.26, 12.14], [6.39, 3.76, 9.92], [6.08, 5.81, 8.75], [12.23, 4.76, 3.24], [4.47, 11.4, 11.82], [14.16, 13.39, 2.73], [13.46, 7.17, 1.36], [6.37, 0.73, 2.78], [0.71, 11.29, 5.9], [10.82, 11.47, 3.87], [8.82, 3.89, 5.48], [4.31, 12.79, 8.28]], "Te": [[12.01, 1.26, 1.62], [9.92, 8.39, 3.07], [2.89, 11.06, 2.46], [4.58, 7.7, 10.25], [10.4, 0.45, 6.68], [13.49, 13.4, 9.15], [8.81, 3.86, 10.72]]}}, "density": {"method": "The volume that VASP's r²SCAN+rVV10 gave after the learned potential's quench.", "known_error": "It was about 4% under the measured density in 32 chalcogenide glasses and films.", "g_per_cm3": 4.59}, "thermal_conductivity": {"method": "Calculated by the harmonic theory of Allen and Feldman, in r²SCAN+rVV10 without spin, by our plane-wave PAW DFT code. That relaxed the cell's atoms again at its volume, to 0.003 eV/Å, and found its force constants by perturbation theory, at 420 eV and Γ. They were interpolated to 4×4×4 wavevectors, with the long-ranged forces of the Born charges. A mode's diffusivity sums its couplings to the others by the heat flux, and we gave that sum's delta function a Gaussian's standard deviation of 0.38 meV, which is four spacings of the lower half of the modes. The modes have Bose–Einstein statistics, and the structure is frozen at every temperature. Anharmonicity, the long free paths of sound waves, any electrons' heat and a film's interfaces are left out.", "known_error": "It usually reads low, and it failed its check on changes. For about 35 chalcogenide glasses and films at room temperature, it gave a median of about 0.75 of the measured value, and 0.6 to 1.15 for eight in ten. Most bulk selenides read about 0.7, as did Ge₂Sb₂Te₅, the best-measured film, while one laboratory's films and two Te-rich glasses mostly read high. It followed the changes among bulk Ge–Ga–Se glasses, but among like tellurides it did worse than assuming none. Other temperatures are unchecked, and many such glasses soften or crystallise below 600 K.", "at_300_k_w_per_m_k": 0.163, "along_x_y_and_z_at_300_k_w_per_m_k": [0.177, 0.149, 0.161], "by_temperature_w_per_m_k": {"100 K": 0.144, "150 K": 0.155, "200 K": 0.159, "250 K": 0.161, "300 K": 0.163, "400 K": 0.164, "500 K": 0.165, "600 K": 0.165}}, "dielectric_response": {"method": "Perturbation theory in r²SCAN+rVV10 by our DFT code, on one shifted k-point, with the ions' part from the harmonic modes at Γ. One soft mode can dominate that part in a cell.", "known_error": "These weren't checked against measurements, and defect levels in a quenched cell's gap can inflate them. In 99 chalcogenide cells the electronic constant was a median 6% above that of a method in VASP, and the static one 9%. In this cell, the program warned that the k-points may be too few for this response.", "electronic_dielectric_constant": 8.31, "static_dielectric_constant": 20.1, "mean_born_charges_e": {"Ga": 2.44, "Se": -1.01, "Te": 2.01}}, "run_times": ["r²SCAN+rVV10 relaxation, perturbation theory with a field and Allen–Feldman sums in our DFT code (103 atoms): 4,325 s on 16 vCPUs (AMD EPYC)."]}